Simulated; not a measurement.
{"property": "adsorption energy", "adsorbate": "aniline", "adsorbate_name": "aniline", "adsorbate_formula": "C6H7N", "surface": "bare Ru(0001)", "series": ["Adsorption of ammonia and the primary amines, RNH2, on bare Ru(0001), changing the group R", "Adsorption of substituted benzenes on bare Ru(0001), changing the substituent", "Adsorption of aniline on the close-packed faces of bare metals, changing the metal", "Adsorption of aniline on the metals, nitrides and oxides that meet in selective deposition, changing the surface", "Adsorption of aniline on Ru(0001), changing how the surface is ended"], "definition": "The energy of the slab with one adsorbate, less those of the relaxed clean slab and the free adsorbate, so that a negative one means binding. It has no zero-point, thermal or spin–orbit term.", "method": "Plane-wave PAW DFT, with a dipole correction and Gaussian smearing of 0.2 eV, extrapolated to none. r²SCAN+rVV10 relaxed the slabs at a cutoff of 570 eV with a shifted 2×2 mesh, and their energies are single points with a shifted 3×3 mesh. rev-vdW-DF2 and vdW-DF2 each relaxed the lowest structure and its references again, with no search of its own (so a looser form may be lower in it) and with the slab scaled to its own lattice, at 510 eV (570 for vdW-DF2). The free adsorbate is in a box, at Γ with 0.01 eV of smearing, relaxed from a conformer that the learned potential OrbMol chose. The DFT code's cutoffs are the middle of a smooth edge, and its single points have its search for lower electronic states. The slab's runs have no spin.", "slab": "The slab was cut from the bulk crystal, with 4 atomic layers. The lowest 2 are held at the bulk's places. Its cell has 64 Ru, and one adsorbate on one side, which is 0.99 per nm².", "search": "The learned potential PET-MAD with D3 and another learned potential proposed poses from 240 starts and 80 further moves. DFT took a few steps in 8 trials, and went on to relax 2. The search was for the whole molecule, and didn't look for its reactions, whose products may lie much lower. Starts were put in contact, so a barrier may lie between the gas and a structure here.", "known_errors": "Against 16 measured energies of NH₃ and small organic molecules on Cu, Ag, Au and Pt, r²SCAN+rVV10 failed our check. It missed them by 0.22 eV on average (31% of their mean), always binding too strongly, and changes between like cases by 0.22 eV (42%). The other methods' errors in the energies were 11% in rev-vdW-DF2, 34% in vdW-DF2 and 55% in RPBE (4 cases). Against the RPA on its own structures, on Cu, Ru, Mo and TiN, r²SCAN+rVV10 bound molecules more strongly by 0.42 eV on average (44%, in 38 cases), and atoms and radicals by 0.45 eV (12%, in 17). rev-vdW-DF2 did so by 21% and 13%. In 70 random cases, two searches that were at least as thorough as this one differed by over 0.05 eV in five (by up to 1.2 eV, or about 50%), and in a sixth only one of them found a minimum with the molecule whole. So a lower structure is missed in a few per cent or more. In 25 cases, 1.3 to 2 times the area moved the energy by 0.02 eV on average (1%), and 0.19 at most. On ten metallic faces two more held layers moved CO's and O's energies by 0.06 eV on average (2%), and by 0.13 at most.", "adsorption_energy_eV": {"r²SCAN+rVV10": -3.46, "rev-vdW-DF2": -3.1, "vdW-DF2": -1.22}, "agreement": "The 3 functionals agree on the sign. They span 2.24 eV, or 65% of r²SCAN+rVV10's value.", "log10_of_the_desorption_rate_per_s": {"about": "Only an estimate, which takes the binding energy for the barrier. Its prefactor of 1e16 per second is assumed, and could be off by two or three powers of ten. Each 0.1 eV of error in the energy is about another, and r²SCAN+rVV10 mostly binds too strongly, so the true rate is probably higher, and may lie outside the range. A reaction may come first.", "150 °C": {"r²SCAN+rVV10": -25, "range_over_the_functionals": [-25, 1]}, "300 °C": {"r²SCAN+rVV10": -14, "range_over_the_functionals": [-14, 5]}}, "in_r²SCAN+rVV10": {"geometry": {"about": "A bond here is a distance within 0.4 Å of the sum of two covalent radii, or 0.3 Å with H.", "binding": "3 of its C are each bonded to 1 Ru of the surface; its N is bonded to 1 Ru of the surface.", "bonds_to_the_surface": {"adsorbate C (which had bonds to 2 C and 1 H) to surface Ru": {"ang": [2.15, 2.15, 2.16], "bond_index_ICOBI": [0.4, 0.39, 0.39]}, "adsorbate N (which had bonds to 1 C and 2 H) to surface Ru": {"ang": [2.21], "bond_index_ICOBI": [0.29]}}, "height_of_its_lowest_C_over_the_outermost_Ru_ang": 2.11, "its_most_changed_bonds_free_and_adsorbed_ang": {"C–C": [[1.386, 1.445], [1.386, 1.442], [1.39, 1.435], [1.39, 1.432]], "C–N": [[1.39, 1.414]]}, "largest_move_in_the_slab_but_for_H_ang": {"Ru": 0.06}, "shortest_distance_to_its_periodic_images_ang": 5.43}, "parts_of_the_energy_eV": {"straining_the_slab": 0.19, "straining_the_adsorbate": 0.96, "between_its_periodic_images_without_the_slab": 0.01, "joining_the_two_in_those_shapes": -4.62}, "rVV10's_term_within_the_whole_eV": -0.87, "bader_charges_e": {"net_on_the_adsorbate's_atoms": -0.29, "at_its_closest_bonds_before_and_after": {"adsorbate C (which had bonds to 2 C and 1 H)": [-0.02, -0.1], "adsorbate N (which had bonds to 1 C and 2 H)": [-1.15, -1.14], "surface Ru": [-0.06, 0.09]}}, "dipole_of_the_free_adsorbate_debye": 1.7, "work_function_clean_and_covered_eV": [5.15, 3.59], "d_band_centre_of_the_clean_site_from_the_fermi_level_eV": {"Ru": -1.59}, "other_relaxed_structures": [{"binding": "5 of its C are each bonded to 1 Ru of the surface.", "closest_bonds": ["adsorbate C (which had bonds to 2 C and 1 H) to surface Ru, 2.15 Å", "adsorbate C (which had bonds to 2 C and 1 H) to surface Ru, 2.15 Å"], "energy_from_the_same_zero_eV": -2.84}], "structure": {"about": "In Å, from the slab's nearest atom, with z along the outward normal.", "cell_ang": [[10.788, 0.0, 0.0], [-5.394, 9.343, 0.0], [0.0, 0.0, 27.0]], "adsorbate": ["N -1.38 -2.05 2.20", "C -1.39 -0.63 2.12", "C -2.66 0.04 2.16", "C -2.65 1.48 2.09", "C -1.43 2.22 2.18", "C -0.19 1.51 2.09", "C -0.15 0.07 2.14", "H -0.53 -2.44 2.59", "H -2.21 -2.46 2.61", "H -3.52 -0.47 2.57", "H -3.58 1.99 2.37", "H -1.44 3.23 2.57", "H 0.72 2.05 2.37", "H 0.72 -0.42 2.57"], "nearest_atoms_of_the_slab": ["Ru 0.00 0.00 0.00", "Ru -2.78 0.00 0.01", "Ru -1.38 2.38 0.02", "Ru -1.39 -2.36 0.01", "Ru -4.12 2.37 -0.01", "Ru 1.34 2.38 -0.01", "Ru 1.35 -2.35 -0.04", "Ru -2.75 4.72 -0.03", "Ru -4.13 -2.35 -0.04", "Ru -5.47 0.00 -0.04", "Ru 2.69 0.00 -0.04", "Ru -0.03 4.72 -0.03", "Ru -0.02 -4.67 -0.03", "Ru -2.76 -4.68 -0.03"]}}, "as_the_other_functionals_relaxed_it": {"rev-vdW-DF2": {"lattice_longer_by_percent": 0.5, "bond_from_its_C_to_Ru_ang": 2.16}, "vdW-DF2": {"lattice_longer_by_percent": 3.6, "bond_from_its_C_to_Ru_ang": 2.35}}, "orbital_levels_from_the_vacuum_eV": {"about": "An empty level within 1.2 eV of the vacuum is left out.", "r²SCAN+rVV10": {"free_adsorbate": {"highest_filled": -5.13}}}, "runs_below": "They are those on the slab with its adsorbate, and any that ran out of memory. The references' had like inputs, and are left out with their warnings. The first steps were stopped after six on purpose, which the DFT code can call a failure.", "run_times": ["relaxations with a learned potential, and not DFT, 2 runs (78 atoms): 3 to 29 s each on one shared H100.", "anneals by molecular dynamics, and relaxations with a learned potential, and not DFT (78 atoms): 51 s on one shared H100.", "search for poses with the learned potential PET-MAD-S 1.6.0 and D3 (78 atoms): 848 s on 16 vCPUs (Intel Xeon).", "r²SCAN+rVV10 first steps from several poses in the DFT code, 2 runs (78 atoms): 606 to 639 s each on 8 vCPUs (AMD EPYC).", "r²SCAN+rVV10 relaxation, 2 runs (78 atoms): 135 to 936 s each on 8 vCPUs (AMD EPYC, Intel Xeon).", "r²SCAN+rVV10 single point, 2 runs (78 atoms): 246 to 492 s each on 8 vCPUs (AMD EPYC).", "rev-vdW-DF2 relaxation (78 atoms): 108 s on 8 vCPUs (AMD EPYC).", "rev-vdW-DF2 single point (78 atoms): 80 s on 8 vCPUs (AMD EPYC).", "vdW-DF2 relaxation (78 atoms): 262 s on 8 vCPUs (AMD EPYC).", "vdW-DF2 single point (78 atoms): 100 s on 8 vCPUs (AMD EPYC)."]}